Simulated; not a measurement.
{"title": "The residual resistivity of NiSi (MnP type) with Hf on sites of Si, 12.0 for each 100 of all its sites, which is 24% of its Si sites", "composition, at.%": {"Ni": 50.0, "Si": 38.0, "Hf": 12.0}, "the perfect crystal": "NiSi (MnP type), Pnma (62)", "series": ["The residual resistivity of NiSi (MnP type) with Hf on sites of Si", "The residual resistivity of NiSi (MnP type) with defects, about 12 for each 100 of all the crystal's sites", "The residual resistivity of silicides with Hf on sites of Si, about 12 for each 100 of all the crystal's sites"], "method": "The Kubo–Greenwood formula, summed by our own script on the levels and velocities of plane-wave PAW DFT in VASP 6.6.1, in r²SCAN, PBEsol and LDA, all on structures that PBEsol relaxed at 400 eV on 2×2×2 k-points. Each method has one self-consistent run on each cell, on 8 other inequivalent k-points, at 400 eV, with a Gaussian smearing of 0.1 eV and the PBE PAW datasets Si, Ni and Hf_pv. These cells have no spin, since PBEsol, begun with parallel moments, had kept none over 0.15 μB by the end of its relaxation, though its iterations can lose weak ones. A periodic cell conducts perfectly by itself, so each one's conductivity, as a mean over directions, was summed with an added scattering rate η of 0.1 to 0.5 eV (a Lorentzian's half width), and fitted to 1/(ρ + aη) + cη. The result is the cells' mean ρ, and the extrapolation is our own. The atoms are at rest, so it leaves out phonons, as well as grain boundaries, surfaces, spin–orbit coupling and localisation beyond the cell.", "structures found by": "Three supercells of different shapes each had 96 Ni and 96 Si sites. In each, 23 random Si atoms were replaced by Hf. Each cell was shaken and relaxed on the learned potential PET-MAD, and PBEsol then relaxed its atoms and its cell. The disorder is frozen in, and wasn't annealed. We didn't calculate whether the crystal would hold so much, or would hold it in this form, so a real film may instead have other defects, clusters or a second phase.", "our tests": "We compared about 680 of our results with about 3 defects for each 100 sites, in PBEsol, with the dilute limit by another method and program, which they needn't match exactly. In hosts with ample carriers, about 530 defects with no spin gave a median of 0.99 times that limit, with four fifths between 0.78 and 1.22 times, and all between 0.3 and 2.5. Another 70 weak scatterers, whose limit is under 5 µΩ·cm, gave 0.8 to 2.3 times, and 34 that were run with spin 0.2 to 1.9. In semimetals and other hosts with few carriers, 46 gave 0.1 to 3.3 times. That leaves out the cases that we call unresolved and ten whose guests lay in another place, and no larger amount was compared. The functionals share these errors, so their spread is no bound on them.", "lab check": "This method narrowly passed its lab check on crystals. r²SCAN (or PBEsol, for three with moments) was off by a factor of 1.32 on average, where our limit for passing is 1.35, against the measured residual resistivities of 21 crystals with 2 to 26% of vacancies or solutes. It gave 0.6 to 1.3 times the measured value, but 3.5 times for one nitride whose perfect crystal is unstable. It put in the right order all ten pairs that differ only in amount, and whose measured values differ by over 20%. None had interstitials or exchanged atoms, and none was of NiAl, TiN, Ru, Mo, Rh or Ir.", "doubts": ["Some of these results are doubtful; see the notes after them."], "results": {"r²SCAN": {"the residual resistivity, in µΩ·cm": 211, "the same from each cell alone, µΩ·cm": [215, 211, 208], "the same from η of 0.2 to 0.6 eV, µΩ·cm": 210, "states at the Fermi level, per eV and atom": 0.38, "the perfect crystal's states there": 0.26}, "PBEsol": {"the residual resistivity, in µΩ·cm": 201, "the same from each cell alone, µΩ·cm": [204, 201, 199], "the same from η of 0.2 to 0.6 eV, µΩ·cm": 200, "states at the Fermi level, per eV and atom": 0.41, "the perfect crystal's states there": 0.27}, "LDA": {"the residual resistivity, in µΩ·cm": 198, "the same from each cell alone, µΩ·cm": [201, 199, 196], "the same from η of 0.2 to 0.6 eV, µΩ·cm": 197, "states at the Fermi level, per eV and atom": 0.42, "the perfect crystal's states there": 0.27}}, "the methods' range, as % of their mean": 6, "the resistivity over the number of defects for each 100 of all the sites, µΩ·cm": {"r²SCAN": 18, "PBEsol": 17, "LDA": 17}, "each element's rough share of the states at the Fermi level within the atoms' spheres, in r²SCAN, %": {"Ni": 73, "Si": 10, "Hf": 17}, "the relaxed cells, in PBEsol": {"density, g/cm³": 8.13, "the perfect crystal's density, g/cm³": 6.09, "swelling over the perfect crystal with as many sites, % by volume (unsure by 0.5 points or more)": 6.0, "the largest principal strain of any cell against the perfect crystal, at equal volumes, % (unsure by up to 2 points)": 13.1, "rms move of the atoms from their sites, Å": 0.71, "shortest and typical distance from an atom of the first element to the nearest of the second, Å": {"Hf–Hf": [2.92, 3.19], "Hf–Si": [2.62, 2.77], "Hf–Ni": [2.43, 2.55], "Si–Si": [2.4, 2.62], "Si–Ni": [2.15, 2.26], "Ni–Ni": [2.26, 2.47]}}, "the first cell": {"vectors, Å": [[0.18, 7.754, -10.005], [-10.705, -7.487, -4.677], [-10.764, 7.364, 4.932]], "atoms, Å": [["Si", -15.11, 1.56, -4.17], ["Si", -14.72, 2.69, -1.86], ["Si", -11.33, 3.49, -0.55], ["Si", -11.52, 10.1, -6.3], ["Si", -12.45, 8.67, -8.32], ["Si", -14.6, 4.12, -8.94], ["Si", -14.78, 7.43, -7.31], ["Si", -11.31, 6.73, -5.31], ["Si", -14.21, 5.44, -5.16], ["Si", -14.2, 6.33, -2.18], ["Si", -12.41, 6.42, -0.35], ["Si", -12.05, 5.43, -3.03], ["Si", -15.02, 3.89, 0.29], ["Si", -4.58, -2.14, -2.61], ["Si", -11.92, 6.34, 3.68], ["Si", -14.91, 8.47, -4.93], ["Si", -3.31, 2.96, -7.28], ["Si", -1.18, 3.78, -5.13], ["Si", -11.71, 9.01, -2.88], ["Si", -9.4, -2.13, -4.03], ["Si", -8.63, 6.01, -10.82], ["Si", -5.93, -0.92, -0.64], ["Si", -7.84, -3.5, -2.21], ["Si", -8.89, 3.2, -6.41], ["Si", -6.17, 1.09, -8.19], ["Si", -10.1, 1.45, -3.37], ["Si", -6.98, 1.24, -2.75], ["Si", -9.37, 8.36, -9.1], ["Si", -6.12, 10.41, -5.46], ["Si", -6.68, 8.64, -7.69], ["Si", -10.33, 3.97, -8.74], ["Si", -8.4, 6.85, -6.82], ["Si", -6.27, 5.27, -7.91], ["Si", -8.82, 7.29, -1.63], ["Si", -16.68, -0.77, -5.14], ["Si", -6.76, 4.49, -3.61], ["Si", -9.59, 4.47, 0.96], ["Si", -16.93, -0.95, -0.64], ["Si", -7.03, 4.31, 0.33], ["Si", -9.5, 8.62, -4.66], ["Si", -7.12, 8.65, -2.84], ["Si", -9.49, 8.47, 0.79], ["Si", -19.82, 2.2, -1.67], ["Si", -17.37, 3.34, -0.82], ["Si", -17.71, 0.37, -2.83], ["Si", -9.22, 12.27, -4.87], ["Si", -20.06, 6.5, -7.04], ["Si", -17.81, 4.83, -7.46], ["Si", -4.03, 1.06, -4.38], ["Si", -12.19, 8.84, 0.75], ["Si", -3.43, 0.32, -0.72], ["Si", -11.97, 1.22, -13.24], ["Si", -3.81, 4.95, -9.82], ["Si", -3.33, 7.21, -6.99], ["Si", -11.83, -0.78, -9.45], ["Si", -1.67, 4.73, -8.11], ["Si", -4.14, 4.69, -3.62], ["Si", -14.39, -1.69, -5.99], ["Si", -12.05, -2.61, -6.82], ["Si", -4.52, 4.12, 0.75], ["Si", -14.45, -1.39, -1.7], ["Si", -11.19, 6.93, -10.34], ["Si", -12.2, -2.04, -2.66], ["Si", -15.27, 1.05, -8.44], ["Si", -11.93, 2.17, -4.89], ["Si", -12.17, 1.1, -7.57], ["Si", -10.23, -6.89, -4.68], ["Si", -9.67, 2.96, -12.52], ["Si", -6.86, 2.44, -10.14], ["Si", -18.12, 9.0, -8.36], ["Si", -9.85, -2.57, -8.83], ["Si", -8.9, -0.64, -6.15], ["Si", -6.25, -0.25, -4.62], ["Ni", -15.52, 0.53, -2.03], ["Ni", -13.72, 3.41, -3.77], ["Ni", -11.37, 3.26, -2.78], ["Ni", -13.35, 0.06, -0.28], ["Ni", -16.4, 9.06, -6.92], ["Ni", -13.24, 2.46, 0.21], ["Ni", -10.78, 2.44, 1.41], ["Ni", -12.9, 8.13, -6.21], ["Ni", -15.46, 5.26, -7.07], ["Ni", -14.75, 6.35, -9.33], ["Ni", -9.74, 6.18, -8.76], ["Ni", -12.07, 4.53, -5.17], ["Ni", -15.83, 4.75, -1.86], ["Ni", -13.1, 7.36, -3.86], ["Ni", -10.43, 7.13, -3.24], ["Ni", -13.28, 4.45, -1.3], ["Ni", -5.73, 4.51, -11.02], ["Ni", -14.7, 6.15, 0.22], ["Ni", -10.75, 6.49, 1.16], ["Ni", -12.38, 12.05, -5.52], ["Ni", -5.07, 0.31, -6.38], ["Ni", -13.15, 9.94, -4.39], ["Ni", -10.66, 10.71, -4.07], ["Ni", -13.39, 8.35, -1.34], ["Ni", -10.62, 4.86, -10.97], ["Ni", -8.49, 0.03, -4.04], ["Ni", -7.03, -1.41, -2.58], ["Ni", -8.73, 3.57, -10.33], ["Ni", -9.92, 1.29, -5.75], ["Ni", -7.31, 3.29, -8.05], ["Ni", -4.95, 3.14, -8.92], ["Ni", -7.43, 1.1, -6.3], ["Ni", -10.78, 1.34, -1.02], ["Ni", -7.93, 2.61, -4.31], ["Ni", -5.32, 2.64, -3.33], ["Ni", -8.25, 0.48, -1.08], ["Ni", -10.5, 8.07, -7.01], ["Ni", -8.08, 2.32, 0.84], ["Ni", -5.95, 10.83, -7.83], ["Ni", -7.35, 8.41, -5.44], ["Ni", -10.07, 5.27, -6.55], ["Ni", -7.36, 6.95, -9.05], ["Ni", -4.93, 7.38, -8.57], ["Ni", -7.58, 4.93, -5.85], ["Ni", -10.31, 5.42, -1.31], ["Ni", -7.79, 6.66, -3.84], ["Ni", -5.43, 6.53, -2.77], ["Ni", -7.65, 5.37, -1.72], ["Ni", -10.37, 12.19, -6.94], ["Ni", -8.16, 6.35, 0.52], ["Ni", -16.64, -1.71, -2.88], ["Ni", -17.73, 4.98, -9.79], ["Ni", -10.92, 8.05, -0.97], ["Ni", -8.07, 10.42, -4.02], ["Ni", -16.38, 3.07, -7.86], ["Ni", -18.08, 1.2, -4.95], ["Ni", -11.01, 8.31, 2.8], ["Ni", -19.13, 3.13, -3.68], ["Ni", -16.88, 2.46, -2.79], ["Ni", -18.12, 1.09, -0.66], ["Ni", -10.77, 12.31, -1.67], ["Ni", -19.11, 7.02, -9.02], ["Ni", -16.85, 6.92, -8.3], ["Ni", -19.01, 4.93, -5.51], ["Ni", -4.96, 0.13, -2.5], ["Ni", -3.28, 3.05, -4.96], ["Ni", -10.94, -4.32, -7.82], ["Ni", -2.48, -0.1, -2.87], ["Ni", -5.0, 8.59, -6.21], ["Ni", -3.12, 2.23, 0.51], ["Ni", -11.94, 3.47, -12.54], ["Ni", -13.45, 0.8, -9.75], ["Ni", -4.05, 5.11, -7.55], ["Ni", -2.51, 6.71, -9.12], ["Ni", -10.81, 13.64, -4.12], ["Ni", -2.79, 5.41, -5.52], ["Ni", -5.46, 4.29, -1.49], ["Ni", -13.45, -0.88, -7.83], ["Ni", -10.7, -0.75, -7.51], ["Ni", -13.09, -2.89, -4.6], ["Ni", -15.56, 4.7, -10.93], ["Ni", -14.5, -0.87, -3.9], ["Ni", -10.31, -0.73, -2.42], ["Ni", -12.99, 4.97, -10.54], ["Ni", -15.97, 1.25, -6.23], ["Ni", -12.62, 3.08, -8.86], ["Ni", -11.17, 3.04, -6.91], ["Ni", -13.59, 0.61, -5.69], ["Ni", -11.81, -0.35, -11.63], ["Ni", -8.53, -4.24, -4.35], ["Ni", -16.86, 3.35, 1.48], ["Ni", -8.58, 1.26, -11.37], ["Ni", -9.52, -2.83, -6.39], ["Ni", -9.66, -0.51, -9.85], ["Ni", -15.68, 6.55, -3.83], ["Ni", -7.38, -2.09, -5.1], ["Hf", -12.81, 0.85, -2.63], ["Hf", -15.59, 1.23, 0.49], ["Hf", -14.31, 10.46, -6.91], ["Hf", -12.45, 5.74, -7.81], ["Hf", -12.7, 4.61, 1.65], ["Hf", -9.01, 1.34, -8.4], ["Hf", -5.73, 3.06, -6.02], ["Hf", -8.72, 3.09, -1.56], ["Hf", -5.78, 1.85, -0.33], ["Hf", -8.68, 10.32, -6.72], ["Hf", -5.45, 6.34, -5.4], ["Hf", -9.55, 4.7, -4.07], ["Hf", -8.94, 6.39, 3.08], ["Hf", -9.29, 10.14, -1.66], ["Hf", -16.7, 3.75, -5.04], ["Hf", -17.45, 6.96, -5.72], ["Hf", -2.99, 2.64, -2.14], ["Hf", -11.19, -4.45, -4.95], ["Hf", -14.05, 2.76, -11.52], ["Hf", -11.11, 1.95, -10.55], ["Hf", -11.54, -0.7, -4.98], ["Hf", -13.99, 3.05, -6.53], ["Hf", -18.02, 5.64, -2.95]]}, "notes_on_the_results": {"doubts": ["In the relaxation up to 62% of a cell's atoms on sites moved by over 0.6 Å, so the lattice has partly rebuilt itself, and the name says only how it began.", "A cell changed its shape by 13%, which a film's surroundings might not allow.", "A relaxation stopped early, with forces of up to 0.37 eV/Å and pressures of up to 1.8 GPa."]}, "run_times": ["relaxations with the learned potential PET-MAD, and not DFT, 4 runs (192 atoms): 35 to 2,311 s each on 4 vCPUs (AMD EPYC).", "PBEsol test for moments, in VASP, 4 runs (192 atoms): 892 to 2,181 s each on 32 vCPUs (AMD EPYC, Intel Xeon).", "PBEsol relaxation, in VASP, 11 runs (192 atoms): 1,299 to 5,564 s each on 32 vCPUs (AMD EPYC, Intel Xeon).", "r²SCAN single point with optical matrix elements, in VASP, 6 runs (192 atoms): 1,381 to 5,871 s each on 32 vCPUs (AMD EPYC, Intel Xeon).", "PBEsol single point with optical matrix elements, in VASP, 6 runs (192 atoms): 1,241 to 4,143 s each on 32 vCPUs (AMD EPYC, Intel Xeon).", "LDA single point with optical matrix elements, in VASP, 6 runs (192 atoms): 884 to 6,469 s each on 32 vCPUs (AMD EPYC, Intel Xeon)."]}